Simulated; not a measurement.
{"formula": "YAu4In", "space_group": "P4/mmm", "property": "optical response and colour of a metal", "method": {"name": "r²SCAN", "program": "dft", "known_error": "In our tests on 21 metals, its reflectance near 633 nm missed the measured one by 4 percentage points in the median, but by 19 to 28 in copper, TiN and AuAl₂, and in an earlier test by 38 in VN."}, "notes": ["The spectrum is that of independent particles, without local fields or spin–orbit coupling. The free electrons' damping isn't calculated, but taken as 0.1 eV. The transitions between bands are smeared by 0.1 eV, and their lifetimes, which would smooth peaks and dips, are left out.", "A reflectance is a flat surface's at normal incidence, and the colour is that of its mirror reflection in daylight. They and ε are means over polarisations. The film is free-standing and has that mean ε, and the sunlight is AM1.5G. The sphere is far smaller than the wavelength, and a value for a range is a mean over photon energy.", "r²SCAN puts the filled d bands of Au too high, so any transitions from them begin too low, in a true metal by some tenths of an eV.", "The lowest plasmon is taken as the first energy at which ε₁ rises through zero with an ε₂ under 2, or under 5 if that zero is sharp. The strongest peak of energy loss can lie far higher. Over 8 eV ε₁ often grazes zero, so the plasmon can be many eV wide, and another zero could have counted. Its energy hasn't been tested against measurement."], "structure": {"cell": {"a": 3.691, "c": 8.911}, "sites": [["Y", "1a", 0, 0, 0], ["Au", "2g", 0, 0, 0.3373], ["Au", "2h", 0.5, 0.5, 0.1714], ["In", "1d", 0.5, 0.5, 0.5]], "relaxed_in": "r²SCAN", "starting_structure": "a calculated one from the Alexandria database"}, "values": {"unscreened_plasma_energy_of_free_electrons_eV": 6.02, "least_unscreened_plasma_energy_over_polarisations_eV": 5.37, "polarisation_of_plasmon_and_onset": "across c", "lowest_plasmon_eV": 10.87, "interband_onset_eV": null, "reflectance_percent": {"450 nm": 49, "550 nm": 70, "633 nm": 73, "650 nm": 74}, "permittivity_at_633_nm": {"ε1": -14, "ε2": 12}, "interband_ε2": {"0.5 eV": 86, "0.75 eV": 54, "1 eV": 44, "1.25 eV": 39, "1.5 eV": 23, "2 eV": 11, "3 eV": 8.9, "5 eV": 5.8}, "plasmonic_quality_−ε1/ε2_at_633_nm": 1.2, "colour_CIELAB": {"L*": 86, "a*": -2, "b*": 16, "C*": 16}, "sunlight_absorbed_by_an_opaque_piece_percent": 26, "daylight_through_a_10_nm_film_percent": 36, "width_of_hyperbolic_range_eV": 0.0, "absorption_of_a_small_sphere_in_water_um2_per_um3": {"400 to 700 nm": 24, "700 to 1350 nm": 2.5}, "mean_interband_ε2_from_800_to_2500_nm": 46}, "ground_state": {"method": "r²SCAN", "program": "dft", "energy_above_hull_meV_per_atom": 90, "magnetic_order": "none"}, "notes_on_the_results": {"notes": ["The free electrons' plasma energy is 6.02 eV (6.3 across c and 5.4 along c). The plasmon is given for light polarised across c, where the crystal conducts best. That polarisation's ε₁ first rises through zero at 4.26 eV, but with an ε₂ of 5.8 that is too damped to count as a plasmon. The lowest zero that is sharp, or has little loss, is the plasmon at 10.87 eV.", "Up to 8 eV, the mean ε₂ of the transitions between bands has local peaks of 9.3 at 2.9 eV and 6.9 at 4.6 eV. For light polarised across c, the ε₂ of the transitions between bands is already over 1 at 0.3 eV, the lowest energy that is looked at, so no onset is given. A clear window, in which it stays under 1 just above the plasmon, is looked for only where the plasmon lies under 5 eV.", "At 633 nm, depending on the polarisation, it reflects 70% across c and 77% along c, a contrast of 7 points.", "Between 0.5 and 5 eV, a small sphere of it in water absorbs with its most prominent peak at 3.92 eV, where its cross-section for each volume is 65 μm² per μm³ and ε is −1.2 + 5.1i for the polarisation that absorbs most. The sphere's plasmon needs ε₁ near −3.5 and a small ε₂.", "From 4.48 eV to 5.06 eV, ε₁ is negative for one polarisation and positive for another, and that is the widest of several such stretches. But to count as hyperbolic it has to be larger in size than ε₂ in both, and no such range is 0.05 eV wide. Within that stretch it comes nearest at 4.72 eV, where ε is −1.5 + 6.5i across c and 1.7 + 7.4i along c.", "The remaining notes are on the crystal's structure and ground state.", "The crystal's relaxation began in space group P-1 with 6 atoms in the primitive cell, and ended within 0.03 Å of the higher symmetry of space group P4/mmm."]}, "run_times": {"this_property": ["r²SCAN single point with independent-particle optics (6 atoms, 480 k-points, 240-point k-mesh for the optics, 93 bands, k·p interpolation between the k-points): 50 s on 16 vCPUs (Intel Xeon)."]}}